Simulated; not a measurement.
{"formula": "SrCa5Ag6", "space_group": "P2/m", "property": "plasma frequency and Fermi velocity", "method": {"name": "r²SCAN", "program": "The DFT code and BoltzTraP2 26.3.1", "known_error": "In our tests on 28 metals, its plasma frequencies missed the measured ones by 13% in the median and were mostly too high, most of all in the magnets Fe and FeSn, at 1.7 and 2.6 times the measured."}, "notes": ["BoltzTraP2 interpolated the bands from 10946 irreducible k-points. The sums over the Fermi surface are at 300 K, without spin–orbit coupling. The plasma frequency is Drude's, unscreened. All electrons are taken to have one mean free path λ, which isn't calculated. Correlations that make electrons heavier are left out."], "structure": {"cell": {"a": 5.27, "b": 7.421, "c": 8.311, "beta": 107.87}, "sites": [["Sr", "1a", 0, 0, 0], ["Ca", "1b", 0, 0.5, 0], ["Ca", "2m", 0.3326, 0, 0.6638], ["Ca", "2n", 0.335, 0.5, 0.6682], ["Ag", "2j", 0.5, 0.2646, 0], ["Ag", "4o", 0.1691, 0.2585, 0.3421]], "relaxed_in": "r²SCAN", "starting_structure": "a calculated one from the Alexandria database"}, "values": {"plasma_frequency_eV": 5.5, "rms_fermi_velocity_1e5_m_per_s": 6.26, "resistivity_times_mean_free_path_1e-16_ohm_m2": 11.2, "lowest_plasma_frequency_eV": 5.41, "highest_plasma_frequency_eV": 5.57, "resistivity_times_mean_free_path_along_best_axis_1e-16_ohm_m2": 11.1, "resistivity_times_mean_free_path_along_worst_axis_1e-16_ohm_m2": 11.4}, "ground_state": {"method": "r²SCAN", "program": "dft", "energy_above_hull_meV_per_atom": 41, "magnetic_order": "none"}, "notes_on_the_results": {"notes": ["The plasma frequency is 5.57 eV at 3° from c, 5.50 at 3° from the normal to the bc plane and 5.41 along b, with a root mean square of 5.50. On their own k-mesh, these sums have 0.76 states per eV and atom at the Fermi level.", "The resistivity times λ is 11.1 × 10⁻¹⁶ Ω m² at 19° from [101], 11.2 at 8° from [10−1] and 11.4 along b, with a harmonic mean of 11.2."]}, "run_times": {"this_property": ["r²SCAN single point with band energies, 27 runs (12 atoms, 144 k-points): from 18 s (bands at 196 k-points) to 52 s (bands at 912 k-points) on 16 vCPUs, summing to 16 min.", "BoltzTraP2, band interpolation and Boltzmann transport, 4 runs (12 atoms, 7 bands): from 6 s (84 irreducible k-points) to 15 s (1,418 irreducible k-points) on 4 vCPUs (Intel Xeon), summing to 36 s.", "BoltzTraP2, band interpolation and Boltzmann transport, 2 runs (12 atoms, 7 bands): 45 s (3,987 irreducible k-points) and 5.6 min (10,946 irreducible k-points) on 32 vCPUs (AMD EPYC).", "Together these used 7.8 vCPU-hours."]}}